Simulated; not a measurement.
{"formula": "Mn3Ta2O8", "space_group": "I4_1/a", "property": "electronic permittivity and Born charges", "method": {"name": "HSE06 perturbation theory, with the ions held, on the structure from r²SCAN+U (U = 1.7 eV on Mn), in its magnetic order", "program": "dft", "known_error": "In our tests of HSE06 on 15 magnetic insulators, beside four in which it gave no value or didn't finish, the electronic permittivity was typically 6% from the measured one, and no crystal's mean error was much over 10%, except in two compounds of Eu, whose values were 20 and 51% too high."}, "notes": ["The indices and the reflectance, at normal incidence, hold well below the gap and above the vibrations, and the polarisability is by Clausius and Mossotti's relation. A single permittivity is a mean over directions, and the single index and the reflectance follow from the mean electronic permittivity. The principal indices are listed lowest first, and the birefringence is their spread.", "Tensors have x along a and y in the plane of a and b, and a Born tensor is that of the atom at its site's listed position, with a row for each direction of the field. An element's sites are numbered in the structure's order.", "The structure's stability wasn't tested in HSE06.", "The values leave out spin–orbit coupling.", "The remaining notes are on the crystal's structure and ground state.", "A real form can lie above another if it is made at high pressure or temperature. DFT can also misrank two forms, as r²SCAN puts rutile above anatase, and hcp Co above bcc.", "In our tests on oxides of divalent Mn or Ni, the gap in r²SCAN with a U was mostly too narrow, by up to 1.8 eV.", "r²SCAN+U can choose the wrong magnetic order, or give one to a crystal that really has none."], "caution": "The crystal's structure or ground state is in some doubt; see the notes after the results.", "structure": {"origin_choice": 2, "cell": {"a": 11.274, "c": 9.83}, "sites": [["Mn", "4a", 0, 0.25, 0.125], ["Mn", "4b", 0, 0.25, 0.625], ["Mn", "16f", 0.1156, 0.0443, 0.4065], ["Ta", "16f", 0.0762, 0.0549, 0.8705], ["O", "16f", 0.0374, 0.3968, 0.0194], ["O", "16f", 0.0504, 0.3785, 0.466], ["O", "16f", 0.062, 0.4472, 0.7534], ["O", "16f", 0.1777, 0.4609, 0.2454]], "relaxed_in": "r²SCAN+U (U = 1.7 eV on Mn)", "starting_structure": "a measured one from the Crystallography Open Database"}, "values": {"electronic_permittivity": 4.44, "refractive_index": 2.11, "principal_refractive_indices": [2.099, 2.099, 2.12], "birefringence": 0.021, "reflectance_below_the_gap": 0.127, "electronic_polarisability_Å3_per_formula_unit": 19.9, "electronic_permittivity_tensor": [[4.41, 0, 0], [0, 4.41, 0], [0, 0, 4.49]], "born_charges_e": [{"site": "Mn1", "mean": 2.19, "tensor": [[2.36, -0.16, 0], [0.16, 2.36, 0], [0, 0, 1.86]]}, {"site": "Mn2", "mean": 2.52, "tensor": [[2.23, 0.13, 0], [-0.13, 2.23, 0], [0, 0, 3.1]]}, {"site": "Mn3", "mean": 2.55, "tensor": [[2.55, 0.07, 0.12], [0.14, 2.84, 0.1], [0.04, -0.05, 2.26]]}, {"site": "Ta", "mean": 6.62, "tensor": [[7.08, 0.15, 0.08], [0.12, 5.7, -0.05], [-0.34, -0.19, 7.09]]}, {"site": "O1", "mean": -2.58, "tensor": [[-2.2, -0.19, -0.82], [-0.06, -2.64, -0.07], [-0.85, 0.01, -2.89]]}, {"site": "O2", "mean": -2.45, "tensor": [[-3.23, 0.62, 0.86], [0.45, -1.98, -0.16], [0.66, -0.29, -2.15]]}, {"site": "O3", "mean": -2.43, "tensor": [[-3.11, 0.06, 1.05], [-0.04, -1.69, 0.21], [0.94, 0.15, -2.49]]}, {"site": "O4", "mean": -2.9, "tensor": [[-2.29, 0.8, -0.92], [0.87, -3.33, 1.73], [-1.1, 1.72, -3.07]]}]}, "ground_state": {"method": "r²SCAN+U", "program": "dft", "energy_above_hull_meV_per_atom": 24, "magnetic_order": "antiferromagnetic"}, "notes_on_the_results": {"notes": ["The remaining notes are on the crystal's structure and ground state.", "Another structure of this formula, one built by analogy with a form of Zn₂MnTa₂O₈, in space group C2/c, lies 19 meV per atom below the crystal."]}, "run_times": {"this_property": ["HSE06 single point (52 atoms, 2×2×2 k-mesh, spin-polarised): 89 s on 16 vCPUs (Intel Xeon).", "HSE06 DFPT permittivity and Born charges with their ground state (52 atoms, 2×2×2 k-mesh, further k-points of its own for the field's response, spin-polarised): 11 min on 32 vCPUs (Intel Xeon).", "Together these used 6.2 vCPU-hours."]}}